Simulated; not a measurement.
{"formula": "NbCoRhPd", "space_group": "Pmmm", "property": "relaxed structure and formation energy", "method": {"name": "r²SCAN", "program": "dft", "known_error": "On magnetic metals in our tests, it missed measured formation enthalpies by 0.08 eV per atom and volumes by 2% on average. Its competing phases and elements may have used any of our builds. Put on one zero, their energies agreed within 0.13 meV per atom in nine of ten, but about one magnetic run in fifty ended in another state."}, "notes": ["A learned potential took the relaxation's first steps, and DFT finished it. No distortion of lower symmetry was looked for, except any that an order of spins or orbitals brings, so the crystal may be unstable against one.", "The hull is built from a list of measured and predicted phases of these elements, in the same method. Most of those were relaxed by a learned potential and then loosely by DFT, which in a few left the potential's cell as it was.", "In our tests the cohesive energies of 22 transition metals missed by 0.4 eV per atom on average, and a compound carries its elements' errors in proportion.", "The states at the Fermi level are averaged over about 0.1 eV.", "Our list of phases has no other structure of this formula, so none was compared.", "r²SCAN puts the magnetic metals Cr, Fe and Co too low in energy beside many of their compounds, so one that has been made can seem unstable, most of all where that element is among its competing phases. In our tests, the formation energies of CoSb, Co₂P, Zr₂Co, HfCo₂, FeGe, FeSi and Cr₃Si lay about 0.1 to 0.2 eV per atom above measured ones, but those of Pt's alloys with Cr or Fe (CrPt₃, FePt, FePt₃ and Fe₃Pt) lay about as far below.", "r²SCAN can give a metal moments that are too large, or that the real one lacks, and can choose the wrong order."], "structure": {"cell": {"a": 3.748, "b": 3.827, "c": 3.926}, "sites": [["Nb", "1a", 0, 0, 0], ["Co", "1d", 0.5, 0, 0.5], ["Rh", "1f", 0.5, 0.5, 0], ["Pd", "1g", 0, 0.5, 0.5]], "relaxed_in": "r²SCAN", "before_relaxation": {"source": "a calculated one from the Alexandria database", "space_group": "Pmmm", "cell": {"a": 3.763, "b": 3.885, "c": 3.922}, "sites": [["Nb", "1a", 0, 0, 0], ["Co", "1d", 0.5, 0, 0.5], ["Rh", "1f", 0.5, 0.5, 0], ["Pd", "1g", 0, 0.5, 0.5]]}}, "values": {"formation_energy_eV_per_atom": -0.304, "energy_above_hull_meV_per_atom": 64, "cohesive_energy_eV_per_atom": 5.48, "band_gap_eV": 0.0, "states_at_fermi_level_per_eV_per_atom": 0.4, "unenhanced_sommerfeld_coefficient_mJ_per_K2_per_mol_of_atoms": 0.94, "density_g_per_cm3": 10.65, "volume_Å3_per_atom": 14.08, "magnetic_order": "antiferromagnetic", "kind_of_order_is_decided_in_this_method": true, "net_moment_μB_per_formula_unit": 0.0, "dimensions_of_bonding": 3, "is_polar": false, "nearest_neighbours_Å": {"Co–Pd": 2.68, "Nb–Rh": 2.68}, "neighbours": {"Nb": "4 Rh at 2.68 Å, 4 Co at 2.71 Å and 4 Pd at 2.74 Å [cuboctahedron]", "Co": "4 Pd at 2.68 Å, 4 Nb at 2.71 Å and 4 Rh at 2.74 Å [cuboctahedron]", "Rh": "4 Nb at 2.68 Å, 4 Pd at 2.71 Å and 4 Co at 2.74 Å [cuboctahedron]", "Pd": "4 Co at 2.68 Å, 4 Rh at 2.71 Å and 4 Nb at 2.74 Å [cuboctahedron]"}, "shortest_distances_of_other_pairs_Å": {"Nb–Nb": 3.75, "Co–Co": 3.75, "Rh–Rh": 3.75, "Pd–Pd": 3.75}, "lowest_mixture_of_other_formulas": [{"formula": "NbPd2", "space_group": "Immm", "share_of_atoms": 0.375, "formation_energy_eV_per_atom": -0.436, "structure_is_from": "the Materials Project"}, {"formula": "NbRh3", "space_group": "P6_3/mmc", "share_of_atoms": 0.333, "formation_energy_eV_per_atom": -0.582, "structure_is_from": "the Materials Project"}, {"formula": "Co", "share_of_atoms": 0.208}, {"formula": "NbCo", "space_group": "Pm-3m", "share_of_atoms": 0.083, "formation_energy_eV_per_atom": -0.127, "structure_is_from": "the Materials Project"}], "energy_above_that_mixture_meV_per_atom": 64}, "notes_on_the_results": {"notes": ["The formation energy is relative to bcc Nb, ferromagnetic fcc Co (lower in r²SCAN than its usual form), fcc Rh and fcc Pd (ferromagnetic in r²SCAN, unlike the real metal; the moments lower that metal by about 10 meV per Pd atom)."]}, "run_times": {"relaxation_and_ground_state": ["The learned potential PET-OMat, first guess at the structure, which DFT may not use (4 atoms): 7 s on 4 vCPUs (AMD EPYC).", "r²SCAN single point, 2 runs (4 atoms, spin-polarised): 13 s (150 k-points) and 65 s (784 k-points, light settings) on 4 vCPUs (Intel Xeon).", "r²SCAN relaxation, 4 runs (spin-polarised, 5 steps): from 16 s (4 atoms, 640 k-points) to 25 s (8 atoms, 360 k-points) on 16 vCPUs, summing to 84 s.", "r²SCAN single point, 11 runs (light settings): from 8 s (4 atoms, 784 k-points) to 63 s (8 atoms, 384 k-points, spin-polarised) on 4 vCPUs (Intel Xeon), summing to 5.2 min.", "r²SCAN single point (8 atoms, 800 k-points, spin-polarised): 29 s on 16 vCPUs (Intel Xeon).", "r²SCAN single point with band energies (8 atoms, 800 k-points, bands at 304 k-points, spin-polarised): 28 s on 16 vCPUs (Intel Xeon).", "Together these used 64 vCPU-minutes."]}}